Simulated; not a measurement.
{"formula": "V3IrN", "space_group": "Cmcm", "property": "orbital make-up of the electronic states", "method": {"name": "r²SCAN, with Löwdin's projections of the states", "program": "our DFT code", "known_error": "In our tests on 61 crystals, our DFT code and VASP agreed within 0.05 eV on a centre and 1 point on a share nine times in ten, but another choice of orbitals often changes a share by 10 to 60% of itself, and typically moves a centre by 0.1 eV, or by 0.3 for an early metal's d and 0.7 for a metal's p."}, "notes": ["Our DFT code projects the states on free atoms' orbitals, made orthogonal by Löwdin's method, and our own script averages over energy, so counts and shares are approximate.", "A shell's centre is the mean energy of the middle 80% of its filled states, over all its element's atoms, and its marks are the means around their 10% and 90% points. Its count includes its share of the bonds, so a formally empty shell has one too.", "What a shell has below the lowest energy that is counted, as in the 2s bands of N, O and F, is left out, so its count can be short.", "Energies are from the Fermi level, and states are counted down to −12 eV. A shell may have gaps between its marks, so its centre is a mean and needn't be a level. Weight in a distant band can pull a mark far out, and the centre too.", "Densities of states are of both spins, and are converged to about 5%, except beside narrow peaks and in dips. Those at the Fermi level are averaged over about 0.1 eV, so beside a steep edge they take in its tail.", "The rest of the states lies in shells that aren't named, such as most elements' outer s, or in no orbital, as between the atoms. Most metals' empty p shells aren't projected on, so their neighbours' counts and shares take in part of that weight.", "These states are calculated without spin–orbit coupling, which would split Ir 5d."], "caution": "The crystal's structure or ground state is in some doubt; see the notes after the results.", "structure": {"cell": {"a": 2.815, "b": 10.488, "c": 8.04}, "sites": [["V", "4c", 0, 0.029, 0.25], ["V", "8f", 0, 0.3733, 0.0364], ["Ir", "4c", 0, 0.7473, 0.25], ["N", "4a", 0, 0, 0]], "relaxed_in": "r²SCAN", "starting_structure": "a calculated one from the Alexandria database"}, "values": {"filled_shells": {"V 3d": {"electrons_per_atom": 3.8, "centre_eV": -2.39, "lower_mark_eV": -6.1, "upper_mark_eV": -0.3}, "Ir 5d": {"electrons_per_atom": 7.9, "centre_eV": -3.72, "lower_mark_eV": -5.1, "upper_mark_eV": -1.6}, "N 2p": {"electrons_per_atom": 4.1, "centre_eV": -6.43, "lower_mark_eV": -7.5, "upper_mark_eV": -4.3}}, "states_at_the_fermi_level_per_eV_per_atom": 0.76, "mean_states_per_eV_per_atom_in_ranges_from_the_fermi_level": {"−1.5 to 0 eV": 0.78, "−0.3 to 0 eV": 0.9, "0 to 0.3 eV": 0.76, "0 to 1.5 eV": 1.01}, "shares_at_the_fermi_level_percent": {"V 3d": 80, "Ir 5d": 11, "N 2p": 1, "the rest": 8}, "states_at_the_fermi_level_per_eV_per_atom_of_its_element": {"V 3d": 1.02, "Ir 5d": 0.42, "N 2p": 0.046}}, "ground_state": {"method": "r²SCAN", "program": "our DFT code", "energy_above_hull_meV_per_atom": 54, "magnetic_order": "antiferromagnetic"}, "notes_on_the_results": {"notes": ["Within 1.5 eV of the Fermi level the density of states, per eV and atom and averaged over about 0.1 eV, is highest (1.46) at the upper end of that range. Within 1.5 eV of the Fermi level it is lowest (0.58) at −0.70 eV.", "The remaining notes are on the crystal's structure and ground state.", "DFT often gives a metal weak moments that the real one lacks, so this one's may not be real.", "In its magnetic order, a distortion shifts atoms by up to 0.01 Å, which is averaged out in the structure that is given."]}, "run_times": {"this_property": ["Our DFT code, r²SCAN single point with density of states (20 atoms, 245 k-points, 1,248-point k-mesh for the density of states, spin-polarised): 6.8 min on 16 vCPUs (Intel Xeon)."]}}